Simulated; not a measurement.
{"formula": "La2IrPdC", "space_group": "P4/mmm", "property": "orbital make-up of the electronic states", "method": {"name": "r²SCAN, with Löwdin's projections of the states", "program": "our DFT code", "known_error": "In our tests on 61 crystals, our DFT code and VASP agreed within 0.05 eV on a centre and 1 point on a share nine times in ten, but another choice of orbitals often changes a share by 10 to 60% of itself, and typically moves a centre by 0.1 eV, or by 0.3 for an early metal's d and 0.7 for a metal's p."}, "notes": ["Our DFT code projects the states on free atoms' orbitals, made orthogonal by Löwdin's method, and our own script averages over energy, so counts and shares are approximate.", "A shell's centre is the mean energy of the middle 80% of its filled states, over all its element's atoms, and its marks are the means around their 10% and 90% points. Its count includes its share of the bonds, so a formally empty shell has one too.", "Energies are from the Fermi level, and states are counted down to −12 eV, or −17 for La 5d and C 2p. A shell may have gaps between its marks, so its centre is a mean and needn't be a level. Weight in a distant band can pull a mark far out, and the centre too.", "Densities of states are of both spins, and are converged to about 5%, except beside narrow peaks and in dips. Those at the Fermi level are averaged over about 0.1 eV, so beside a steep edge they take in its tail.", "The rest of the states lies in shells that aren't named, such as most elements' outer s, or in no orbital, as between the atoms. Most metals' empty p shells aren't projected on, so their neighbours' counts and shares take in part of that weight.", "The d shell of La is wide enough to take in part of the neighbours' states, so its weight in the filled states and at the Fermi level can be too high.", "The f shell of La is empty in the free atom, so its count is mixed in from other states, and its weight in the filled states and at the Fermi level depends much on the projection.", "These states are calculated without spin–orbit coupling, which would split Ir 5d."], "structure": {"cell": {"a": 5.336, "c": 3.834}, "sites": [["La", "2e", 0, 0.5, 0.5], ["Ir", "1a", 0, 0, 0], ["Pd", "1c", 0.5, 0.5, 0], ["C", "1b", 0, 0, 0.5]], "relaxed_in": "r²SCAN", "starting_structure": "a calculated one from the Alexandria database"}, "values": {"filled_shells": {"La 5d": {"electrons_per_atom": 2.0, "centre_eV": -2.5, "lower_mark_eV": -6.0, "upper_mark_eV": -0.4}, "La 4f": {"electrons_per_atom": 0.2, "centre_eV": -2.09, "lower_mark_eV": -4.5, "upper_mark_eV": -0.5}, "Ir 5d": {"electrons_per_atom": 7.6, "centre_eV": -3.04, "lower_mark_eV": -5.4, "upper_mark_eV": -1.4}, "Pd 4d": {"electrons_per_atom": 9.4, "centre_eV": -2.68, "lower_mark_eV": -3.3, "upper_mark_eV": -1.8}, "C 2p": {"electrons_per_atom": 3.2, "centre_eV": -3.62, "lower_mark_eV": -6.4, "upper_mark_eV": -1.0}}, "states_at_the_fermi_level_per_eV_per_atom": 0.39, "mean_states_per_eV_per_atom_in_ranges_from_the_fermi_level": {"−1.5 to 0 eV": 0.51, "−0.3 to 0 eV": 0.39, "0 to 0.3 eV": 0.4, "0 to 1.5 eV": 0.68}, "shares_at_the_fermi_level_percent": {"La 5d": 48, "Ir 5d": 15, "C 2p": 8, "Pd 4d": 8, "La 4f": 5, "the rest": 17}, "states_at_the_fermi_level_per_eV_per_atom_of_its_element": {"La 5d": 0.47, "La 4f": 0.05, "Ir 5d": 0.29, "Pd 4d": 0.15, "C 2p": 0.16}}, "ground_state": {"method": "r²SCAN", "program": "our DFT code", "energy_above_hull_meV_per_atom": 31, "magnetic_order": "none"}, "notes_on_the_results": {"notes": ["Within 1.5 eV of the Fermi level the density of states, per eV and atom and averaged over about 0.1 eV, is highest (1.20) at the upper end of that range. Within 1.5 eV of the Fermi level it is lowest (0.38) at −0.35 eV."]}, "run_times": {"this_property": ["Our DFT code, r²SCAN single point with density of states (5 atoms, 441 k-points, 2,448-point k-mesh for the density of states): 26 s on 4 vCPUs (AMD EPYC)."]}}